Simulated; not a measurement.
{"formula": "KPuH2Br8", "space_group": "P-1", "property": "magnetic ordering temperature, exchange couplings and magnons", "method": {"name": "r²SCAN+rVV10 fit to collinear orders' energies, with a classical Monte Carlo", "program": "The DFT code and UppASD 6.0.2", "known_error": "Our tests had too few crystals with such spins to give its error."}, "notes": ["The couplings are from the energies of collinear orders, with the relaxed crystal held. 14 runs were made, in cells of up to 24 atoms. The k-meshes have 30 to 36 points.", "The Curie–Weiss temperature is much rougher than an ordering temperature, and can have the wrong sign where couplings compete.", "With the same couplings, quantum spins S would have mean-field and Curie–Weiss temperatures (S + 1)/S times as large as these classical ones.", "The remaining notes are on the crystal's structure and ground state.", "A partly filled 5f shell has several states in r²SCAN, and a calculation can end in one that is up to 0.1 eV per atom above the lowest, with another gap and another ranking of the magnetic orders.", "r²SCAN puts the filled 5f levels of plutonium too high and the empty ones too low, so the real gap may be much wider than r²SCAN's, as it was by 1.5 to 2 eV in our tests of three dioxides.", "r²SCAN+rVV10 can choose the wrong magnetic order, or give one to a crystal that really has none."], "caution": "Some of these results are doubtful; see the notes after them.", "values": {"neel_temperature_K": null}, "structure": {"cell": {"a": 6.686, "b": 6.967, "c": 9.131, "alpha": 114.07, "beta": 94.02, "gamma": 101.88}, "sites": [["K", "1a", 0, 0, 0], ["Pu", "1b", 0, 0, 0.5], ["H", "2i", 0.4614, 0.5324, 0.7982], ["Br", "2i", 0.0592, 0.7086, 0.2143], ["Br", "2i", 0.1525, 0.79, 0.6513], ["Br", "2i", 0.3807, 0.2506, 0.5405], ["Br", "2i", 0.5107, 0.7311, 0.9485]], "relaxed_in": "r²SCAN+rVV10", "starting_structure": "a calculated one from the Alexandria database"}, "ground_state": {"method": "r²SCAN+rVV10", "program": "dft", "energy_above_hull_meV_per_atom": 62, "magnetic_order": "antiferromagnetic"}, "notes_on_the_results": {"notes": ["Because of the f moments of Pu, none of the figures below is given as a value.", "They are fitted to E = −Σ J e·e over pairs of unit vectors, so a positive J favours parallel spins. There are 5 couplings, out to 9.1 Å, which take in those of longer bonds. Of the couplings, 1 is too small to tell from none, and taken as none. The fit misses the energies by 0.09 meV per spin, where those energies span 4.2 meV per spin. So large a misfit could hide weak couplings that matter, so the results are rough. The spins are Pu 3.0 μB, by the orders' net moments. Spin–orbit coupling is left out, and the functional describes the f moments of Pu badly, so what follows may be far from the truth.", "The chief couplings in meV, each with the first atom's number of such neighbours and how their spins lie: Pu–Pu −0.61 (2 at 6.69 Å, opposed), −0.29 (2 at 6.97 Å, opposed), −0.15 (2 at 8.61 Å, parallel), −1.17 (2 at 8.95 Å, opposed).", "All of one atom's couplings add up to: Pu +3.85 meV. In such a sum each counts as positive where it favours this order. In the model, parallel spins lie 4.1 meV per spin above this order, with the structure held.", "In the model this order is stable against every small turn, so no spiral, canting or other order lies lower.", "In a classical Monte Carlo (UppASD) it orders at 8.9 K, against 15 K in mean field. The order's stiffness depends on distant couplings, which stand in for all longer ones, so the Monte Carlo's figure is rough. The Curie–Weiss temperature is −17 K for these classical spins.", "Magnons, by UppASD's linear spin-wave theory without anisotropy: their band is 2.8 meV wide, and long waves travel at 2.9 km/s in the fastest direction and 0.53 in the slowest. But the long waves depend too much on distant couplings for that to be given as a value.", "The remaining notes are on the crystal's structure and ground state.", "The crystal's relaxation moved far from the starting structure.", "The ground state's moments on plutonium are the spins alone, without the orbital moments that spin–orbit coupling brings. The real moments on plutonium, and their order, may be quite different, or they may vanish."]}, "run_times": {"this_property": ["r²SCAN+rVV10 single point, 14 runs (24 atoms, spin-polarised): from 2.4 min (32 k-points) to 14 min (30 k-points) on 16 vCPUs, summing to 2.1 h.", "UppASD, classical Heisenberg Monte Carlo temperature scan with the model's ground state and spin waves (2 spins and 8 couplings per cell, supercells of some thousands of spins): 24 s on 16 vCPUs (AMD EPYC).", "Together these used 33 vCPU-hours."]}}